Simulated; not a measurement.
{"series": "The ions of LaX3, in the gas", "what_changes": "the ligand X", "about": "These values are gathered from the members' own records, and the series may have further members that aren't given here. A pair of members is compared in the methods that have both. The methods disagree on it if two put it in opposite orders, each by more than any stated margin, and it's otherwise too close to tell if one is within that margin. Signs are counted likewise. A percentage is null where the mean size is within the margin. Agreement between methods doesn't show that they're right.", "quantities": [{"quantity": "the vertical ionisation energy, in eV", "methods_and_checks": ["Single points in PySCF, in a triple-zeta basis with diffuse functions (quadruple zeta for CCSD(T)), on ωB97X-D3(BJ) structures, with a shared spin–orbit shift and, unless the value is vertical, zero-point energy. A member may never have been made. The check that follows covers only the members that are marked as within it. On 24 measured vertical ionisation energies of transition metals' compounds (d⁰ and d¹⁰ halides and oxides, metallocenes and two carbonyls), ωB97M-V is off by a mean of 0.22 eV (2.3%), which passes the limit of 5% that was set beforehand, as do its trends."], "members": [{"member": "LaCp3 (X = Cp)", "note": "ωB97M-V lies 0.35 eV outside the other functionals' range for this value, so the main value is unsure. In smaller compounds of transition metals where it did so, CCSD(T) usually lay towards the others.", "ωB97M-V": 7.68, "PBE0-D3(BJ)": 7.24, "r²SCAN-D4": 7.07, "B2GP-PLYP-D3(BJ)": 7.33}, {"member": "La(iPrCp)3 (X = iPrCp, isopropylcyclopentadienyl)", "note": "La(iPrCp)3 has 1 further La–C contact at a bonding distance (3.19 Å). ωB97M-V lies 0.37 eV outside the other functionals' range for this value, so the main value is unsure. In smaller compounds of transition metals where it did so, CCSD(T) usually lay towards the others.", "ωB97M-V": 7.36, "PBE0-D3(BJ)": 6.91, "r²SCAN-D4": 6.74, "B2GP-PLYP-D3(BJ)": 6.98}, {"member": "La(allyl)3 (X = allyl, allyl)", "ωB97M-V": 7.4, "PBE0-D3(BJ)": 6.98, "r²SCAN-D4": 6.8, "B2GP-PLYP-D3(BJ)": 7.36}, {"member": "LaH3 (X = H)", "ωB97M-V": 9.11, "PBE0-D3(BJ)": 8.78, "r²SCAN-D4": 8.6, "B2GP-PLYP-D3(BJ)": 8.99, "CCSD(T)": 9.01}, {"member": "LaMe3 (X = Me)", "ωB97M-V": 8.21, "PBE0-D3(BJ)": 7.85, "r²SCAN-D4": 7.61, "B2GP-PLYP-D3(BJ)": 8.1, "CCSD(T)": 8.17}, {"member": "LaEt3 (X = Et)", "note": "LaEt3 has 3 further La–C contacts at a bonding distance (2.90 Å) and 3 further La–H contacts at a bonding distance (2.45 Å).", "ωB97M-V": 7.49, "PBE0-D3(BJ)": 7.16, "r²SCAN-D4": 6.94, "B2GP-PLYP-D3(BJ)": 7.38, "CCSD(T)": 7.45}, {"member": "La(vinyl)3 (X = vinyl, vinyl)", "note": "La(vinyl)3 has 3 further La–C contacts at a bonding distance (2.81, 2.84, 2.85 Å) and 3 further La–H contacts at a bonding distance (2.47, 2.52 Å).", "ωB97M-V": 8.45, "PBE0-D3(BJ)": 8.0, "r²SCAN-D4": 7.72, "B2GP-PLYP-D3(BJ)": 8.36, "CCSD(T)": 8.36}, {"member": "La(SiH3)3 (X = SiH3, silyl)", "note": "La(SiH3)3 has 1 further La–H contact at a bonding distance (2.47 Å).", "ωB97M-V": 8.19, "PBE0-D3(BJ)": 7.87, "r²SCAN-D4": 7.72, "B2GP-PLYP-D3(BJ)": 7.98, "CCSD(T)": 8.16}, {"member": "LaF3 (X = F)", "note": "It's within the check. In B2GP-PLYP-D3(BJ), LaF3⁺ at the neutral's structure slid away from the electronic state that it started in.", "ωB97M-V": 12.73, "PBE0-D3(BJ)": 12.15, "r²SCAN-D4": 11.63, "B2GP-PLYP-D3(BJ)": 13.28, "CCSD(T)": 12.98}, {"member": "LaCl3 (X = Cl)", "note": "It's within the check.", "ωB97M-V": 11.3, "PBE0-D3(BJ)": 10.7, "r²SCAN-D4": 10.38, "B2GP-PLYP-D3(BJ)": 11.04, "CCSD(T)": 11.32}, {"member": "LaBr3 (X = Br)", "note": "It's within the check.", "ωB97M-V": 10.49, "PBE0-D3(BJ)": 9.96, "r²SCAN-D4": 9.69, "B2GP-PLYP-D3(BJ)": 10.43, "CCSD(T)": 10.52}, {"member": "LaI3 (X = I)", "note": "It's within the check.", "ωB97M-V": 9.59, "PBE0-D3(BJ)": 9.08, "r²SCAN-D4": 8.88, "B2GP-PLYP-D3(BJ)": 9.46, "CCSD(T)": 9.53}, {"member": "La(NCO)3 (X = NCO, isocyanato)", "ωB97M-V": 10.61, "PBE0-D3(BJ)": 9.92, "r²SCAN-D4": 9.45, "B2GP-PLYP-D3(BJ)": 10.72, "CCSD(T)": 10.63}, {"member": "La(NH2)3 (X = NH2, amido)", "ωB97M-V": 8.41, "PBE0-D3(BJ)": 7.75, "r²SCAN-D4": 7.42, "B2GP-PLYP-D3(BJ)": 8.11, "CCSD(T)": 8.34}, {"member": "La(NHMe)3 (X = NHMe, methylamido)", "ωB97M-V": 7.65, "PBE0-D3(BJ)": 7.0, "r²SCAN-D4": 6.65, "B2GP-PLYP-D3(BJ)": 7.61, "CCSD(T)": 7.52}, {"member": "La(NMe2)3 (X = NMe2, dimethylamido)", "ωB97M-V": 7.2, "PBE0-D3(BJ)": 6.58, "r²SCAN-D4": 6.25, "B2GP-PLYP-D3(BJ)": 7.15}, {"member": "La(OH)3 (X = OH, hydroxo)", "ωB97M-V": 10.34, "PBE0-D3(BJ)": 9.66, "r²SCAN-D4": 9.24, "B2GP-PLYP-D3(BJ)": 10.1, "CCSD(T)": 10.41}, {"member": "La(OMe)3 (X = OMe, methoxo)", "ωB97M-V": 9.25, "PBE0-D3(BJ)": 8.6, "r²SCAN-D4": 8.13, "B2GP-PLYP-D3(BJ)": 9.31, "CCSD(T)": 9.37}, {"member": "La(OEt)3 (X = OEt, ethoxo)", "ωB97M-V": 9.03, "PBE0-D3(BJ)": 8.42, "r²SCAN-D4": 7.95, "B2GP-PLYP-D3(BJ)": 9.11}, {"member": "La(SH)3 (X = SH, sulfanyl)", "ωB97M-V": 9.54, "PBE0-D3(BJ)": 8.93, "r²SCAN-D4": 8.67, "B2GP-PLYP-D3(BJ)": 9.21, "CCSD(T)": 9.47}, {"member": "La(SMe)3 (X = SMe, methanethiolato)", "note": "La(SMe)3 has 3 further La–H contacts at a bonding distance (2.71 Å).", "ωB97M-V": 8.65, "PBE0-D3(BJ)": 8.06, "r²SCAN-D4": 7.78, "B2GP-PLYP-D3(BJ)": 8.57, "CCSD(T)": 8.55}, {"member": "La(OAc)3 (X = OAc, acetato)", "note": "In B2GP-PLYP-D3(BJ), La(OAc)3⁺ at the neutral's structure slid away from the electronic state that it started in.", "ωB97M-V": 10.51, "PBE0-D3(BJ)": 9.71, "r²SCAN-D4": 9.08, "B2GP-PLYP-D3(BJ)": 10.76}, {"member": "La(iPr-fmd)3 (X = iPr-fmd, N,N'-diisopropylformamidinato)", "ωB97M-V": 7.17, "PBE0-D3(BJ)": 6.79, "r²SCAN-D4": 6.48, "B2GP-PLYP-D3(BJ)": 7.25}], "agreement": {"margin": 0.05, "all methods": {"on_each_member's_sign": {"agree": 23, "disagree": 0}, "on_each_pair's_order": {"agree": 229, "disagree": 15, "too_close_to_tell": 9}}, "PBE0-D3(BJ) against ωB97M-V": {"on_each_member's_sign": {"agree": 23, "disagree": 0}, "on_each_pair's_order": {"agree": 239, "disagree": 4, "too_close_to_tell": 10}, "mean_difference": -0.533, "mean_absolute_difference_as_percent_of_the_mean_size": 5.9, "mean_absolute_difference_in_changes_between_members_as_percent_of_their_mean_size": 9.3}, "r²SCAN-D4 against ωB97M-V": {"on_each_member's_sign": {"agree": 23, "disagree": 0}, "on_each_pair's_order": {"agree": 237, "disagree": 8, "too_close_to_tell": 8}, "mean_difference": -0.847, "mean_absolute_difference_as_percent_of_the_mean_size": 9.4, "mean_absolute_difference_in_changes_between_members_as_percent_of_their_mean_size": 17.2}, "B2GP-PLYP-D3(BJ) against ωB97M-V": {"on_each_member's_sign": {"agree": 23, "disagree": 0}, "on_each_pair's_order": {"agree": 237, "disagree": 4, "too_close_to_tell": 12}, "mean_difference": -0.077, "mean_absolute_difference_as_percent_of_the_mean_size": 2.0, "mean_absolute_difference_in_changes_between_members_as_percent_of_their_mean_size": 13.6}, "CCSD(T) against ωB97M-V": {"on_each_member's_sign": {"agree": 16, "disagree": 0}, "on_each_pair's_order": {"agree": 117, "disagree": 0, "too_close_to_tell": 3}, "mean_difference": -0.0137, "mean_absolute_difference_as_percent_of_the_mean_size": 0.8, "mean_absolute_difference_in_changes_between_members_as_percent_of_their_mean_size": 6.5}}}, {"quantity": "the adiabatic ionisation energy, in eV", "methods_and_checks": ["Single points in PySCF, in a triple-zeta basis with diffuse functions (quadruple zeta for CCSD(T)), on ωB97X-D3(BJ) structures, with a shared spin–orbit shift and, unless the value is vertical, zero-point energy. A member may never have been made. Each ion has the lowest form that any start reached. Other isomers weren't searched for, and may lie lower. The check that follows covers only the members that are marked as within it. On 23 measured adiabatic ionisation energies of transition metals' compounds (small oxides, carbonyls, Cp compounds and three monofluorides), ωB97M-V is off by a mean of 0.22 eV (2.9%), which passes the limit of 5% that was set beforehand, as do its trends."], "members": [{"member": "LaCp3 (X = Cp)", "ωB97M-V": 7.48, "PBE0-D3(BJ)": 7.2, "r²SCAN-D4": 7.06, "B2GP-PLYP-D3(BJ)": 7.4}, {"member": "La(iPrCp)3 (X = iPrCp, isopropylcyclopentadienyl)", "note": "La(iPrCp)3 has 1 further La–C contact at a bonding distance (3.19 Å).", "ωB97M-V": 7.01, "PBE0-D3(BJ)": 6.79, "r²SCAN-D4": 6.66, "B2GP-PLYP-D3(BJ)": 6.98}, {"member": "La(allyl)3 (X = allyl, allyl)", "ωB97M-V": 6.83, "PBE0-D3(BJ)": 6.73, "r²SCAN-D4": 6.67, "B2GP-PLYP-D3(BJ)": 6.83}, {"member": "LaH3 (X = H)", "note": "LaH3⁺ has 1 new H–H contact at a bonding distance (0.77 Å). So this value isn't comparable with an intact ion's.", "ωB97M-V": 6.59, "PBE0-D3(BJ)": 6.5, "r²SCAN-D4": 6.47, "B2GP-PLYP-D3(BJ)": 6.43, "CCSD(T)": 6.52}, {"member": "LaMe3 (X = Me)", "ωB97M-V": 7.32, "PBE0-D3(BJ)": 7.22, "r²SCAN-D4": 7.09, "B2GP-PLYP-D3(BJ)": 7.23, "CCSD(T)": 7.3}, {"member": "LaEt3 (X = Et)", "note": "LaEt3 has 3 further La–C contacts at a bonding distance (2.90 Å) and 3 further La–H contacts at a bonding distance (2.45 Å).", "ωB97M-V": 6.61, "PBE0-D3(BJ)": 6.49, "r²SCAN-D4": 6.4, "B2GP-PLYP-D3(BJ)": 6.52, "CCSD(T)": 6.61}, {"member": "La(vinyl)3 (X = vinyl, vinyl)", "note": "La(vinyl)3 has 3 further La–C contacts at a bonding distance (2.81, 2.84, 2.85 Å) and 3 further La–H contacts at a bonding distance (2.47, 2.52 Å). La(vinyl)3⁺ has 1 new C–C contact at a bonding distance (1.43 Å). So this value isn't comparable with an intact ion's.", "ωB97M-V": 4.7, "PBE0-D3(BJ)": 4.33, "r²SCAN-D4": 4.38, "B2GP-PLYP-D3(BJ)": 4.61, "CCSD(T)": 4.74}, {"member": "La(SiH3)3 (X = SiH3, silyl)", "note": "La(SiH3)3 has 1 further La–H contact at a bonding distance (2.47 Å). La(SiH3)3⁺ has 2 new La–H contacts at a bonding distance (2.25, 2.42 Å) and 1 new Si–Si contact at a bonding distance (2.31 Å). So this value isn't comparable with an intact ion's.", "ωB97M-V": 5.86, "PBE0-D3(BJ)": 5.7, "r²SCAN-D4": 5.71, "B2GP-PLYP-D3(BJ)": 5.76, "CCSD(T)": 5.9}, {"member": "LaF3 (X = F)", "note": "It's within the check.", "ωB97M-V": 11.67, "PBE0-D3(BJ)": 11.54, "r²SCAN-D4": 11.32, "B2GP-PLYP-D3(BJ)": 11.86, "CCSD(T)": 11.95}, {"member": "LaCl3 (X = Cl)", "ωB97M-V": 10.12, "PBE0-D3(BJ)": 9.94, "r²SCAN-D4": 9.87, "B2GP-PLYP-D3(BJ)": 10.11, "CCSD(T)": 10.2}, {"member": "LaBr3 (X = Br)", "ωB97M-V": 9.47, "PBE0-D3(BJ)": 9.31, "r²SCAN-D4": 9.28, "B2GP-PLYP-D3(BJ)": 9.44, "CCSD(T)": 9.55}, {"member": "LaI3 (X = I)", "note": "LaI3⁺ has 1 new I–I contact at a bonding distance (3.17 Å). So this value isn't comparable with an intact ion's.", "ωB97M-V": 8.69, "PBE0-D3(BJ)": 8.51, "r²SCAN-D4": 8.52, "B2GP-PLYP-D3(BJ)": 8.58, "CCSD(T)": 8.72}, {"member": "La(NCO)3 (X = NCO, isocyanato)", "ωB97M-V": 9.7, "PBE0-D3(BJ)": 9.49, "r²SCAN-D4": 9.27, "B2GP-PLYP-D3(BJ)": 9.71, "CCSD(T)": 9.77}, {"member": "La(NH2)3 (X = NH2, amido)", "ωB97M-V": 7.63, "PBE0-D3(BJ)": 7.38, "r²SCAN-D4": 7.22, "B2GP-PLYP-D3(BJ)": 7.59, "CCSD(T)": 7.67}, {"member": "La(NHMe)3 (X = NHMe, methylamido)", "ωB97M-V": 6.93, "PBE0-D3(BJ)": 6.79, "r²SCAN-D4": 6.67, "B2GP-PLYP-D3(BJ)": 6.92, "CCSD(T)": 6.98}, {"member": "La(NMe2)3 (X = NMe2, dimethylamido)", "ωB97M-V": 6.52, "PBE0-D3(BJ)": 6.37, "r²SCAN-D4": 6.24, "B2GP-PLYP-D3(BJ)": 6.5}, {"member": "La(OH)3 (X = OH, hydroxo)", "ωB97M-V": 9.18, "PBE0-D3(BJ)": 8.95, "r²SCAN-D4": 8.77, "B2GP-PLYP-D3(BJ)": 9.25, "CCSD(T)": 9.34}, {"member": "La(OMe)3 (X = OMe, methoxo)", "ωB97M-V": 8.27, "PBE0-D3(BJ)": 8.12, "r²SCAN-D4": 7.98, "B2GP-PLYP-D3(BJ)": 8.32, "CCSD(T)": 8.37}, {"member": "La(OEt)3 (X = OEt, ethoxo)", "ωB97M-V": 8.07, "PBE0-D3(BJ)": 7.92, "r²SCAN-D4": 7.79, "B2GP-PLYP-D3(BJ)": 8.15}, {"member": "La(SH)3 (X = SH, sulfanyl)", "ωB97M-V": 8.41, "PBE0-D3(BJ)": 8.21, "r²SCAN-D4": 8.16, "B2GP-PLYP-D3(BJ)": 8.32, "CCSD(T)": 8.46}, {"member": "La(SMe)3 (X = SMe, methanethiolato)", "note": "La(SMe)3 has 3 further La–H contacts at a bonding distance (2.71 Å).", "ωB97M-V": 7.73, "PBE0-D3(BJ)": 7.51, "r²SCAN-D4": 7.45, "B2GP-PLYP-D3(BJ)": 7.62, "CCSD(T)": 7.76}, {"member": "La(OAc)3 (X = OAc, acetato)", "note": "La(OAc)3⁺ has 1 stretched or broken La–O bond (4.39 Å). So this value isn't comparable with an intact ion's. In r²SCAN-D4 the adiabatic ionisation energy is above the vertical one, by up to 0.12 eV in electronic energy, which a method's own lowest structures and states couldn't give. These are single points on ωB97X-D3(BJ)'s, so at least one of the two values is poor there.", "ωB97M-V": 9.41, "PBE0-D3(BJ)": 9.22, "r²SCAN-D4": 9.15, "B2GP-PLYP-D3(BJ)": 9.49}, {"member": "La(iPr-fmd)3 (X = iPr-fmd, N,N'-diisopropylformamidinato)", "ωB97M-V": 6.76, "PBE0-D3(BJ)": 6.61, "r²SCAN-D4": 6.53, "B2GP-PLYP-D3(BJ)": 6.84}], "agreement": {"margin": 0.05, "all methods": {"on_each_member's_sign": {"agree": 23, "disagree": 0}, "on_each_pair's_order": {"agree": 241, "disagree": 2, "too_close_to_tell": 10}}, "PBE0-D3(BJ) against ωB97M-V": {"on_each_member's_sign": {"agree": 23, "disagree": 0}, "on_each_pair's_order": {"agree": 250, "disagree": 0, "too_close_to_tell": 3}, "mean_difference": -0.18, "mean_absolute_difference_as_percent_of_the_mean_size": 2.3, "mean_absolute_difference_in_changes_between_members_as_percent_of_their_mean_size": 4.0}, "r²SCAN-D4 against ωB97M-V": {"on_each_member's_sign": {"agree": 23, "disagree": 0}, "on_each_pair's_order": {"agree": 247, "disagree": 0, "too_close_to_tell": 6}, "mean_difference": -0.274, "mean_absolute_difference_as_percent_of_the_mean_size": 3.5, "mean_absolute_difference_in_changes_between_members_as_percent_of_their_mean_size": 5.8}, "B2GP-PLYP-D3(BJ) against ωB97M-V": {"on_each_member's_sign": {"agree": 23, "disagree": 0}, "on_each_pair's_order": {"agree": 246, "disagree": 1, "too_close_to_tell": 6}, "mean_difference": -0.0217, "mean_absolute_difference_as_percent_of_the_mean_size": 0.9, "mean_absolute_difference_in_changes_between_members_as_percent_of_their_mean_size": 5.3}, "CCSD(T) against ωB97M-V": {"on_each_member's_sign": {"agree": 16, "disagree": 0}, "on_each_pair's_order": {"agree": 119, "disagree": 0, "too_close_to_tell": 1}, "mean_difference": 0.06, "mean_absolute_difference_as_percent_of_the_mean_size": 0.9, "mean_absolute_difference_in_changes_between_members_as_percent_of_their_mean_size": 3.9}}}, {"quantity": "the adiabatic electron affinity, in eV", "methods_and_checks": ["Single points in PySCF, in a triple-zeta basis with diffuse functions (quadruple zeta for CCSD(T)), on ωB97X-D3(BJ) structures, with a shared spin–orbit shift and, unless the value is vertical, zero-point energy. A member may never have been made. Each ion has the lowest form that any start reached. Other isomers weren't searched for, and may lie lower. The check that follows covers only the members that are marked as within it. On 36 measured adiabatic electron affinities of transition metals' compounds (mostly oxides and carbonyls, with only two halides), ωB97M-V is off by a mean of 0.20 eV (9.8%), which passes the limit of 12% that was set beforehand, as do its trends."], "members": [{"member": "LaCp3 (X = Cp)", "ωB97M-V": 0.37, "PBE0-D3(BJ)": 0.49, "r²SCAN-D4": 0.62, "B2GP-PLYP-D3(BJ)": 0.49}, {"member": "La(iPrCp)3 (X = iPrCp, isopropylcyclopentadienyl)", "note": "La(iPrCp)3 has 1 further La–C contact at a bonding distance (3.19 Å). La(iPrCp)3⁻ has 1 stretched or broken La–C bond (4.11 Å). So this value isn't comparable with an intact ion's.", "ωB97M-V": 0.25, "PBE0-D3(BJ)": 0.4, "r²SCAN-D4": 0.52, "B2GP-PLYP-D3(BJ)": 0.32}, {"member": "La(allyl)3 (X = allyl, allyl)", "ωB97M-V": 0.27, "PBE0-D3(BJ)": 0.4, "r²SCAN-D4": 0.47, "B2GP-PLYP-D3(BJ)": 0.38}, {"member": "LaH3 (X = H)", "ωB97M-V": 0.72, "PBE0-D3(BJ)": 0.86, "r²SCAN-D4": 0.91, "B2GP-PLYP-D3(BJ)": 0.81, "CCSD(T)": 0.85}, {"member": "LaMe3 (X = Me)", "ωB97M-V": 0.58, "PBE0-D3(BJ)": 0.69, "r²SCAN-D4": 0.7, "B2GP-PLYP-D3(BJ)": 0.69, "CCSD(T)": 0.75}, {"member": "LaEt3 (X = Et)", "note": "LaEt3 has 3 further La–C contacts at a bonding distance (2.90 Å) and 3 further La–H contacts at a bonding distance (2.45 Å).", "ωB97M-V": 0.08, "PBE0-D3(BJ)": 0.18, "r²SCAN-D4": 0.19, "B2GP-PLYP-D3(BJ)": 0.18, "CCSD(T)": 0.27}, {"member": "La(vinyl)3 (X = vinyl, vinyl)", "note": "La(vinyl)3 has 3 further La–C contacts at a bonding distance (2.81, 2.84, 2.85 Å) and 3 further La–H contacts at a bonding distance (2.47, 2.52 Å).", "ωB97M-V": 0.31, "PBE0-D3(BJ)": 0.48, "r²SCAN-D4": 0.51, "B2GP-PLYP-D3(BJ)": 0.43, "CCSD(T)": 0.49}, {"member": "La(SiH3)3 (X = SiH3, silyl)", "note": "La(SiH3)3 has 1 further La–H contact at a bonding distance (2.47 Å).", "ωB97M-V": 1.67, "PBE0-D3(BJ)": 1.68, "r²SCAN-D4": 1.75, "B2GP-PLYP-D3(BJ)": 1.64, "CCSD(T)": 1.76}, {"member": "LaF3 (X = F)", "ωB97M-V": 0.7, "PBE0-D3(BJ)": 0.86, "r²SCAN-D4": 0.83, "B2GP-PLYP-D3(BJ)": 0.85, "CCSD(T)": 0.86}, {"member": "LaCl3 (X = Cl)", "ωB97M-V": 1.35, "PBE0-D3(BJ)": 1.46, "r²SCAN-D4": 1.49, "B2GP-PLYP-D3(BJ)": 1.47, "CCSD(T)": 1.49}, {"member": "LaBr3 (X = Br)", "ωB97M-V": 1.57, "PBE0-D3(BJ)": 1.65, "r²SCAN-D4": 1.7, "B2GP-PLYP-D3(BJ)": 1.65, "CCSD(T)": 1.71}, {"member": "LaI3 (X = I)", "ωB97M-V": 1.84, "PBE0-D3(BJ)": 1.87, "r²SCAN-D4": 1.93, "B2GP-PLYP-D3(BJ)": 1.85, "CCSD(T)": 1.94}, {"member": "La(NCO)3 (X = NCO, isocyanato)", "ωB97M-V": 1.51, "PBE0-D3(BJ)": 1.61, "r²SCAN-D4": 1.61, "B2GP-PLYP-D3(BJ)": 1.64, "CCSD(T)": 1.69}, {"member": "La(NH2)3 (X = NH2, amido)", "ωB97M-V": 0.13, "PBE0-D3(BJ)": 0.27, "r²SCAN-D4": 0.28, "B2GP-PLYP-D3(BJ)": 0.26, "CCSD(T)": 0.32}, {"member": "La(NHMe)3 (X = NHMe, methylamido)", "ωB97M-V": 0.07, "PBE0-D3(BJ)": 0.23, "r²SCAN-D4": 0.25, "B2GP-PLYP-D3(BJ)": 0.19, "CCSD(T)": 0.25}, {"member": "La(NMe2)3 (X = NMe2, dimethylamido)", "ωB97M-V": 0.26, "PBE0-D3(BJ)": 0.42, "r²SCAN-D4": 0.45, "B2GP-PLYP-D3(BJ)": 0.37}, {"member": "La(OH)3 (X = OH, hydroxo)", "ωB97M-V": 0.17, "PBE0-D3(BJ)": 0.33, "r²SCAN-D4": 0.33, "B2GP-PLYP-D3(BJ)": 0.3, "CCSD(T)": 0.34}, {"member": "La(OMe)3 (X = OMe, methoxo)", "ωB97M-V": 0.3, "PBE0-D3(BJ)": 0.47, "r²SCAN-D4": 0.47, "B2GP-PLYP-D3(BJ)": 0.41, "CCSD(T)": 0.45}, {"member": "La(OEt)3 (X = OEt, ethoxo)", "ωB97M-V": 0.35, "PBE0-D3(BJ)": 0.51, "r²SCAN-D4": 0.51, "B2GP-PLYP-D3(BJ)": 0.46}, {"member": "La(SH)3 (X = SH, sulfanyl)", "ωB97M-V": 1.21, "PBE0-D3(BJ)": 1.29, "r²SCAN-D4": 1.34, "B2GP-PLYP-D3(BJ)": 1.3, "CCSD(T)": 1.37}, {"member": "La(SMe)3 (X = SMe, methanethiolato)", "note": "La(SMe)3 has 3 further La–H contacts at a bonding distance (2.71 Å).", "ωB97M-V": 0.86, "PBE0-D3(BJ)": 0.93, "r²SCAN-D4": 0.97, "B2GP-PLYP-D3(BJ)": 0.96, "CCSD(T)": 1.04}, {"member": "La(OAc)3 (X = OAc, acetato)", "note": "In ωB97M-V the anion lies above the neutral and a free electron, so it's at best metastable.", "ωB97M-V": -0.2, "PBE0-D3(BJ)": -0.1, "r²SCAN-D4": -0.03, "B2GP-PLYP-D3(BJ)": -0.09}, {"member": "La(iPr-fmd)3 (X = iPr-fmd, N,N'-diisopropylformamidinato)", "note": "No form of La(iPr-fmd)3⁻ was found that holds its electron and lies less than 1 eV above La(iPr-fmd)3, in ωB97X-D3(BJ) and without zero-point energy."}], "agreement": {"margin": 0.05, "all methods": {"on_each_member's_sign": {"agree": 21, "disagree": 0, "too_close_to_tell": 1}, "on_each_pair's_order": {"agree": 205, "disagree": 0, "too_close_to_tell": 26}}, "PBE0-D3(BJ) against ωB97M-V": {"on_each_member's_sign": {"agree": 22, "disagree": 0}, "on_each_pair's_order": {"agree": 210, "disagree": 0, "too_close_to_tell": 21}, "mean_difference": 0.119, "mean_absolute_difference_as_percent_of_the_mean_size": 17.7, "mean_absolute_difference_in_changes_between_members_as_percent_of_their_mean_size": 7.4}, "r²SCAN-D4 against ωB97M-V": {"on_each_member's_sign": {"agree": 21, "disagree": 0, "too_close_to_tell": 1}, "on_each_pair's_order": {"agree": 210, "disagree": 0, "too_close_to_tell": 21}, "mean_difference": 0.156, "mean_absolute_difference_as_percent_of_the_mean_size": 23.2, "mean_absolute_difference_in_changes_between_members_as_percent_of_their_mean_size": 8.2}, "B2GP-PLYP-D3(BJ) against ωB97M-V": {"on_each_member's_sign": {"agree": 22, "disagree": 0}, "on_each_pair's_order": {"agree": 211, "disagree": 0, "too_close_to_tell": 20}, "mean_difference": 0.0995, "mean_absolute_difference_as_percent_of_the_mean_size": 15.2, "mean_absolute_difference_in_changes_between_members_as_percent_of_their_mean_size": 5.7}, "CCSD(T) against ωB97M-V": {"on_each_member's_sign": {"agree": 16, "disagree": 0}, "on_each_pair's_order": {"agree": 113, "disagree": 0, "too_close_to_tell": 7}, "mean_difference": 0.157, "mean_absolute_difference_as_percent_of_the_mean_size": 19.2, "mean_absolute_difference_in_changes_between_members_as_percent_of_their_mean_size": 4.6}}}, {"quantity": "the peak of the total cross section for ionisation by electrons, in Å²", "methods_and_checks": ["The binary-encounter-Bethe (BEB) model, on PySCF's Hartree–Fock orbitals with its threshold moved to DFT's ionisation energy, or on G₀W₀'s levels from ωB97X-D3(BJ). Both have core potentials beyond Ne. On 1 measured peak cross section of a transition metal's compound, BEB on Hartree–Fock's levels is off by 0.30 Å² (2.0%), but that is too few to judge."], "members": [{"member": "LaCp3 (X = Cp)", "BEB on Hartree–Fock's levels": 37.7, "BEB on G₀W₀'s levels": 43.1}, {"member": "La(iPrCp)3 (X = iPrCp, isopropylcyclopentadienyl)", "note": "La(iPrCp)3 has 1 further La–C contact at a bonding distance (3.19 Å).", "BEB on Hartree–Fock's levels": 60.3}, {"member": "La(allyl)3 (X = allyl, allyl)", "BEB on Hartree–Fock's levels": 28.2, "BEB on G₀W₀'s levels": 32.1}, {"member": "LaH3 (X = H)", "BEB on Hartree–Fock's levels": 8.28, "BEB on G₀W₀'s levels": 8.7}, {"member": "LaMe3 (X = Me)", "BEB on Hartree–Fock's levels": 17.0, "BEB on G₀W₀'s levels": 18.2}, {"member": "LaEt3 (X = Et)", "note": "LaEt3 has 3 further La–C contacts at a bonding distance (2.90 Å) and 3 further La–H contacts at a bonding distance (2.45 Å).", "BEB on Hartree–Fock's levels": 24.0, "BEB on G₀W₀'s levels": 26.7}, {"member": "La(vinyl)3 (X = vinyl, vinyl)", "note": "La(vinyl)3 has 3 further La–C contacts at a bonding distance (2.81, 2.84, 2.85 Å) and 3 further La–H contacts at a bonding distance (2.47, 2.52 Å).", "BEB on Hartree–Fock's levels": 20.5, "BEB on G₀W₀'s levels": 22.8}, {"member": "La(SiH3)3 (X = SiH3, silyl)", "note": "La(SiH3)3 has 1 further La–H contact at a bonding distance (2.47 Å).", "BEB on Hartree–Fock's levels": 20.4, "BEB on G₀W₀'s levels": 22.3}, {"member": "LaF3 (X = F)", "BEB on Hartree–Fock's levels": 7.43, "BEB on G₀W₀'s levels": 8.71}, {"member": "LaCl3 (X = Cl)", "BEB on Hartree–Fock's levels": 14.4, "BEB on G₀W₀'s levels": 15.9}, {"member": "LaBr3 (X = Br)", "BEB on Hartree–Fock's levels": 17.2, "BEB on G₀W₀'s levels": 18.7}, {"member": "LaI3 (X = I)", "BEB on Hartree–Fock's levels": 20.6, "BEB on G₀W₀'s levels": 22.6}, {"member": "La(NCO)3 (X = NCO, isocyanato)", "BEB on Hartree–Fock's levels": 16.6, "BEB on G₀W₀'s levels": 19.2}, {"member": "La(NH2)3 (X = NH2, amido)", "BEB on Hartree–Fock's levels": 13.8, "BEB on G₀W₀'s levels": 15.7}, {"member": "La(NHMe)3 (X = NHMe, methylamido)", "BEB on Hartree–Fock's levels": 21.7, "BEB on G₀W₀'s levels": 24.9}, {"member": "La(NMe2)3 (X = NMe2, dimethylamido)", "BEB on Hartree–Fock's levels": 29.4, "BEB on G₀W₀'s levels": 33.8}, {"member": "La(OH)3 (X = OH, hydroxo)", "BEB on Hartree–Fock's levels": 10.6, "BEB on G₀W₀'s levels": 12.4}, {"member": "La(OMe)3 (X = OMe, methoxo)", "BEB on Hartree–Fock's levels": 19.2, "BEB on G₀W₀'s levels": 21.5}, {"member": "La(OEt)3 (X = OEt, ethoxo)", "BEB on Hartree–Fock's levels": 26.5, "BEB on G₀W₀'s levels": 30.3}, {"member": "La(SH)3 (X = SH, sulfanyl)", "BEB on Hartree–Fock's levels": 17.4, "BEB on G₀W₀'s levels": 19.4}, {"member": "La(SMe)3 (X = SMe, methanethiolato)", "note": "La(SMe)3 has 3 further La–H contacts at a bonding distance (2.71 Å).", "BEB on Hartree–Fock's levels": 25.4, "BEB on G₀W₀'s levels": 28.7}, {"member": "La(OAc)3 (X = OAc, acetato)", "BEB on Hartree–Fock's levels": 25.3, "BEB on G₀W₀'s levels": 28.3}, {"member": "La(iPr-fmd)3 (X = iPr-fmd, N,N'-diisopropylformamidinato)", "BEB on Hartree–Fock's levels": 70.9}], "agreement": {"BEB on G₀W₀'s levels against BEB on Hartree–Fock's levels": {"on_each_member's_sign": {"agree": 21, "disagree": 0}, "on_each_pair's_order": {"agree": 206, "disagree": 4}, "mean_difference": 2.5, "mean_absolute_difference_as_percent_of_the_mean_size": 12.4, "mean_absolute_difference_in_changes_between_members_as_percent_of_their_mean_size": 16.1}}}, {"quantity": "the mean static electronic polarisability, in Å³", "methods_and_checks": ["ωB97M-V without its VV10 term, in PySCF, with all electrons in x2c-TZVPPall and diffuse functions. The polarisability is the electronic part alone, from the dipole in small static fields. The check that follows covers only the members that are marked as within it. On 16 measured polarisabilities (of hydrides, halides, three metallocenes and OsO4), ωB97M-V is off by a mean of 0.31 Å³ (3.6%), which passes the limit of 6% that was set beforehand, as do its trends."], "members": [{"member": "LaCp3 (X = Cp)", "ωB97M-V": 29.3}, {"member": "La(iPrCp)3 (X = iPrCp, isopropylcyclopentadienyl)", "note": "La(iPrCp)3 has 1 further La–C contact at a bonding distance (3.19 Å).", "ωB97M-V": 45.3}, {"member": "La(allyl)3 (X = allyl, allyl)", "ωB97M-V": 24.2}, {"member": "LaH3 (X = H)", "ωB97M-V": 9.23}, {"member": "LaMe3 (X = Me)", "ωB97M-V": 14.6}, {"member": "LaEt3 (X = Et)", "note": "LaEt3 has 3 further La–C contacts at a bonding distance (2.90 Å) and 3 further La–H contacts at a bonding distance (2.45 Å).", "ωB97M-V": 19.7}, {"member": "La(vinyl)3 (X = vinyl, vinyl)", "note": "La(vinyl)3 has 3 further La–C contacts at a bonding distance (2.81, 2.84, 2.85 Å) and 3 further La–H contacts at a bonding distance (2.47, 2.52 Å).", "ωB97M-V": 18.1}, {"member": "La(SiH3)3 (X = SiH3, silyl)", "note": "La(SiH3)3 has 1 further La–H contact at a bonding distance (2.47 Å).", "ωB97M-V": 25.7}, {"member": "LaF3 (X = F)", "ωB97M-V": 5.29}, {"member": "LaCl3 (X = Cl)", "ωB97M-V": 12.9}, {"member": "LaBr3 (X = Br)", "ωB97M-V": 16.7}, {"member": "LaI3 (X = I)", "ωB97M-V": 23.4}, {"member": "La(NCO)3 (X = NCO, isocyanato)", "ωB97M-V": 16.5}, {"member": "La(NH2)3 (X = NH2, amido)", "ωB97M-V": 11.9}, {"member": "La(NHMe)3 (X = NHMe, methylamido)", "ωB97M-V": 17.2}, {"member": "La(NMe2)3 (X = NMe2, dimethylamido)", "ωB97M-V": 23.8}, {"member": "La(OH)3 (X = OH, hydroxo)", "ωB97M-V": 8.17}, {"member": "La(OMe)3 (X = OMe, methoxo)", "ωB97M-V": 14.7}, {"member": "La(OEt)3 (X = OEt, ethoxo)", "ωB97M-V": 20.1}, {"member": "La(SH)3 (X = SH, sulfanyl)", "ωB97M-V": 17.8}, {"member": "La(SMe)3 (X = SMe, methanethiolato)", "note": "La(SMe)3 has 3 further La–H contacts at a bonding distance (2.71 Å).", "ωB97M-V": 23.3}, {"member": "La(OAc)3 (X = OAc, acetato)", "ωB97M-V": 18.8}, {"member": "La(iPr-fmd)3 (X = iPr-fmd, N,N'-diisopropylformamidinato)", "ωB97M-V": 52.4}]}]}